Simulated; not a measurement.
{"formula": "RbGd(SO4)2·H2O", "space_group": "P2_1/c", "property": "orbital make-up of the electronic states", "method": {"name": "r²SCAN, with Löwdin's projections of the states", "program": "our DFT code", "known_error": "In our tests on 61 crystals, our DFT code and VASP agreed within 0.05 eV on a centre and 1 point on a share nine times in ten, but another choice of orbitals often changes a share by 10 to 60% of itself, and typically moves a centre by 0.1 eV, or by 0.3 for an early metal's d and 0.7 for a metal's p."}, "notes": ["Our DFT code projects the states on free atoms' orbitals, made orthogonal by Löwdin's method, and our own script averages over energy, so counts and shares are approximate.", "A shell's centre is the mean energy of the middle 80% of its filled states, over all its element's atoms, and its marks are the means around their 10% and 90% points. Its count includes its share of the bonds, so a formally empty shell has one too.", "What a shell has below the lowest energy that is counted, as in the 2s bands of N, O and F, is left out, so its count can be short.", "r²SCAN puts Gd's filled 4f states about 3 eV too high, and its empty ones too low.", "Energies are from the valence-band top, and states are counted down to −12 eV, or −17 for Rb 4p. A shell may have gaps between its marks, so its centre is a mean and needn't be a level. Weight in a distant band can pull a mark far out, and the centre too.", "The shares of the highest filled and the lowest empty state are means over any states that are degenerate with them. Those within 0.3 eV can differ, since a flatter band nearby can outweigh that state.", "The rest of the states lies in shells that aren't named, such as most elements' outer s, or in no orbital, as between the atoms. Most metals' empty p shells aren't projected on, so their neighbours' counts and shares take in part of that weight.", "The d shell of Gd is wide enough to take in part of the neighbours' states, so its weight in the filled states can be too high.", "These states are calculated without spin–orbit coupling, which would split Gd 4f and Rb 4p.", "The remaining notes are on the crystal's structure and ground state.", "The gap in r²SCAN is typically 20 to 30% too narrow, by our tests.", "r²SCAN can choose the wrong magnetic order, or give one to a crystal that really has none."], "caution": "The crystal's structure or ground state is in some doubt; see the notes after the results.", "values": {"filled_shells": {"Rb 4p": {"electrons_per_atom": 6.0, "centre_eV": -7.96, "lower_mark_eV": -8.2, "upper_mark_eV": -7.5}, "Gd 5d": {"electrons_per_atom": 1.1, "centre_eV": -4.02, "lower_mark_eV": -7.8, "upper_mark_eV": -0.8}, "Gd 4f": {"electrons_per_atom": 7.1, "centre_eV": -2.5, "lower_mark_eV": -2.9, "upper_mark_eV": -2.1}, "H 1s": {"electrons_per_atom": 0.3, "centre_eV": -6.86, "lower_mark_eV": -7.5, "upper_mark_eV": -4.2}, "S 3p": {"electrons_per_atom": 1.2, "centre_eV": -5.94, "lower_mark_eV": -6.4, "upper_mark_eV": -4.0}, "O 2p": {"electrons_per_atom": 4.9, "centre_eV": -2.77, "lower_mark_eV": -6.7, "upper_mark_eV": -0.3}}, "shares_within_0.3_eV_of_the_valence_band_top_percent": {"O 2p": 97, "Gd 5d": 1, "Gd 4f": 1, "the rest": 1}, "shares_within_0.3_eV_of_the_conduction_band_bottom_percent": {"Gd 4f": 98, "O 2p": 1, "the rest": 1}, "shares_of_the_highest_filled_state_percent": {"O 2p": 97, "Gd 5d": 1, "Gd 4f": 1, "the rest": 1}, "shares_of_the_lowest_empty_state_percent": {"Gd 4f": 99, "the rest": 1}, "other_spins_edge_below_the_valence_band_top_eV": 0.01, "other_spins_edge_above_the_conduction_band_bottom_eV": 1.46, "top_and_bottom_have_opposite_spins": true}, "structure": {"cell": {"a": 10.299, "b": 8.336, "c": 10.473, "beta": 119.42}, "sites": [["Rb", "4e", 0.2073, 0.1591, 0.1797], ["Gd", "4e", 0.255, 0.64, 0.039], ["H", "4e", 0.4434, 0.5598, 0.638], ["H", "4e", 0.3278, 0.5178, 0.4792], ["S", "4e", 0.057, 0.6357, 0.184], ["S", "4e", 0.4944, 0.2058, 0.5977], ["O", "4e", 0.069, 0.7398, 0.5877], ["O", "4e", 0.0857, 0.707, 0.324], ["O", "4e", 0.0957, 0.0677, 0.3883], ["O", "4e", 0.1678, 0.5112, 0.2041], ["O", "4e", 0.342, 0.5834, 0.5619], ["O", "4e", 0.3784, 0.6202, 0.9016], ["O", "4e", 0.4048, 0.0901, 0.6302], ["O", "4e", 0.4027, 0.2119, 0.9593], ["O", "4e", 0.4447, 0.677, 0.2795]], "relaxed_in": "r²SCAN", "starting_structure": "a measured one from the Crystallography Open Database"}, "ground_state": {"method": "r²SCAN", "program": "our DFT code", "energy_above_hull_meV_per_atom": 0, "magnetic_order": "ferromagnetic", "kind_of_order_is_decided_in_this_method": false}, "notes_on_the_results": {"notes": ["The highest energy at which Rb 4p holds most of the states is −7.76 eV, and the next band begins 0.30 eV above that.", "The remaining notes are on the crystal's structure and ground state.", "The magnetic order is undecided, since the lowest states are too close to rank with confidence."]}, "run_times": {"this_property": ["Our DFT code, r²SCAN single point with density of states (60 atoms, 3×3×3 k-mesh, 294-point k-mesh for the density of states, spin-polarised): 14 min on 16 vCPUs (Intel Xeon)."]}}